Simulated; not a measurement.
{"material": "amorphous SiO₂/largely crystalline HfO₂ with an oxide layer of 75% Li and 25% Th", "family": "dipole layers between amorphous silica and largely crystalline hafnia", "design": {"dopant": "Th", "codopant": "Li", "share": 75}, "added_cations_1e14_per_cm2": {"Li": 5.44, "Th": 1.81}, "method": "Learned potentials made this structure. NEP89 quenched the two films, and PET-MAD relaxed them, and then, with every mass set to 25 u, melted the middle of the stack at 5000 K, held it at 3200 K for 4.5 ps, cooled it to 1400 K in 9 ps and then to 100 K, and relaxed it. r²SCAN at 500 eV (PAW, Γ point, dipole correction) then relaxed it for up to 12 steps, towards 0.12 eV/Å. Atoms tagged 0 stayed where the potentials put them, and those tagged 2 moved as one body. The undoped stacks' and crystalline oxides' values were calculated beforehand in the DFT code, with the same PAW files. A threshold shift is the vacuum step of a blank, which is the same stack with a layer of HfO₂, less this stack's.", "check_against_measurements": "This method missed its check: for six elements, differences between mean shifts were 0.32 V off, where 0.25 was allowed and predicting no change gives 0.44. That supports a large change's direction, and not its size. The other quantities are unchecked. No measured shift was compared for Li. No measured shift was compared for Th.", "limits": "There is no silicon channel, gate metal or fixed charge, and the layer was put at the interface by hand. The potentials have no explicit long-range electrostatics. PET-MAD's energies favour large dipoles more than r²SCAN's do, so it probably exaggerates differences between layers. The slab's free faces can set its gap. The melt's height is fixed by an assumed volume for each oxide, which the added thickness mostly repeats.", "note": "This is one small glass. Its step scatters from glass to glass by 0.6 to 1.2 V, depending on the layer, so only the mean of many is a prediction. A state's shares are as the DFT code divides it among the atoms, and another division would give other shares.", "zero_of_the_shifts": "The blank only adds HfO₂ to HfO₂, which should shift nothing, yet its vacuum step lies 0.26 ± 0.05 V from that of the stack with no layer, for an unknown cause. So the zero of these shifts is unsure by about that much, and those from the blank were mostly more negative than the measured ones.", "threshold_shift_of_all_cells_V": {"mean": -0.895, "standard_error": 0.072, "cells": 128, "mean_from_the_stack_with_no_layer": -0.631}, "r2SCAN": {"vacuum_step_hafnia_less_silica_eV": -0.057, "slab_gap_eV": 4.397, "highest_filled_state_shares": {"O": 0.95, "Si": 0.0, "Hf": 0.05, "Li": 0.0, "Th": 0.0}, "lowest_empty_state_shares": {"O": 0.71, "Si": 0.22, "Hf": 0.01, "Li": 0.05, "Th": 0.01}, "threshold_shift_V": -1.839, "largest_force_left_eV_per_angstrom": 0.073, "dopants": {"Li": {"effective_coordination_number": 2.8, "oxygen_bond_angstrom": 1.964, "share_of_its_oxygens_on_Si": 0.71, "share_of_its_oxygens_on_Hf": 0.43}, "Th": {"effective_coordination_number": 5.5, "oxygen_bond_angstrom": 2.316, "share_of_its_oxygens_on_Si": 0.3, "share_of_its_oxygens_on_Hf": 0.8}}, "Si_O_Si_bridges": 42, "oxygens_on_one_Si": 12, "O_O_bonds": 0}, "structure_from_the_learned_potentials": {"cell_angstrom": [10.5, 10.5, 28.0], "elements": "O O O O Si Si O Si Si Si Si O O Si O O O O Si O O O Si O O O Si Si O Si Si Si Si O O O O Si O O O Si O Si O O O O Si O O O O O O Si Si O Si O O O O O Si O O O O Si O O Hf O O O O O O O O O O O O O O Hf O Hf O Hf O O Hf O O O O O Hf Hf O Hf O O O O O Hf O Hf Hf Hf O Hf O Hf O Hf O O O O O O Hf Hf Hf O Hf O O O Hf Hf Hf O O O O Hf Hf O Li O Th Li Li Th O O O Li O O Li Li O", "tags": "111001101011111101001001001001000101011101111011100000110100111010100101112111121122211222112212121121212222222112221212121211122212112121121112111111111111111", "positions_angstrom": [[1.696, 3.662, 10.818], [2.154, 9.018, 15.258], [0.68, 4.753, 13.052], [1.158, 9.436, 7.27], [10.282, 9.322, 8.076], [7.666, 4.817, 11.499], [6.932, 0.515, 14.032], [3.871, 9.848, 6.584], [1.744, 1.474, 14.293], [7.702, 5.45, 6.535], [3.521, 0.31, 9.433], [4.526, 7.258, 11.033], [0.984, 6.139, 10.849], [3.413, 9.483, 14.344], [5.955, 9.314, 12.246], [3.049, 0.524, 13.972], [6.388, 6.367, 6.336], [1.601, 2.289, 12.902], [8.786, 3.986, 8.928], [4.925, 8.612, 6.414], [10.254, 4.506, 9.212], [4.45, 1.598, 8.905], [5.206, 7.167, 7.097], [9.98, 1.544, 10.3], [5.641, 7.363, 8.662], [8.546, 9.056, 5.496], [4.544, 8.789, 11.69], [4.771, 2.083, 7.392], [7.656, 3.997, 5.801], [1.18, 4.84, 9.864], [1.164, 9.407, 5.658], [3.706, 4.853, 7.992], [9.131, 0.048, 5.899], [4.728, 5.03, 9.287], [3.899, 6.18, 7.056], [7.922, 3.656, 10.301], [9.299, 10.493, 7.528], [9.36, 1.065, 11.772], [5.611, 1.524, 11.903], [7.05, 4.138, 12.803], [9.624, 7.906, 7.615], [0.593, 0.318, 10.408], [10.499, 7.33, 13.066], [6.785, 3.985, 14.481], [4.072, 9.89, 10.621], [0.422, 7.996, 5.25], [2.054, 0.796, 9.913], [6.661, 5.892, 10.813], [5.413, 6.376, 9.935], [3.931, 3.467, 7.16], [6.352, 2.299, 7.26], [4.395, 0.877, 6.349], [0.125, 0.099, 5.192], [2.744, 9.601, 5.399], [2.125, 2.58, 15.411], [1.896, 3.79, 12.433], [9.46, 7.758, 5.98], [0.142, 10.485, 11.95], [7.792, 2.586, 6.606], [8.871, 6.288, 5.76], [9.048, 5.576, 11.73], [8.732, 9.566, 15.068], [5.87, 7.389, 16.872], [8.246, 1.367, 5.617], [6.544, 0.359, 12.46], [8.867, 2.793, 7.818], [3.3, 4.436, 12.819], [2.251, 5.004, 8.691], [7.91, 5.144, 8.141], [0.029, 6.013, 12.202], [3.472, 9.816, 8.172], [0.128, 9.477, 9.618], [1.977, 2.415, 17.526], [0.948, 0.541, 17.596], [1.565, 9.459, 22.805], [5.818, 5.912, 18.866], [8.793, 1.143, 16.902], [7.12, 5.425, 15.135], [8.57, 4.231, 17.265], [6.807, 5.961, 22.808], [3.22, 9.484, 19.144], [0.8, 4.103, 17.149], [1.879, 7.709, 20.988], [9.622, 9.464, 22.755], [9.619, 5.968, 22.762], [0.383, 0.726, 14.735], [8.822, 9.507, 19.072], [5.66, 0.711, 22.376], [4.409, 4.218, 20.795], [8.251, 5.964, 21.286], [5.725, 9.414, 18.493], [4.689, 7.596, 18.642], [4.409, 0.711, 20.79], [7.135, 4.213, 20.992], [7.185, 5.82, 17.19], [7.134, 0.712, 20.992], [3.279, 5.898, 19.171], [4.365, 5.971, 22.753], [0.5, 6.063, 18.755], [0.492, 2.507, 19.0], [5.663, 4.213, 22.38], [4.76, 0.72, 18.629], [7.133, 7.713, 20.994], [4.668, 4.2, 18.685], [1.882, 0.711, 20.988], [9.662, 0.713, 20.802], [9.621, 2.462, 22.757], [6.808, 9.463, 22.808], [1.88, 4.215, 20.982], [2.997, 9.46, 21.272], [4.366, 9.464, 22.745], [9.774, 0.843, 18.674], [2.294, 9.504, 17.346], [0.417, 0.711, 22.383], [9.661, 4.215, 20.803], [5.659, 7.712, 22.38], [3.505, 8.57, 12.942], [0.417, 4.212, 22.383], [5.321, 3.314, 14.513], [0.415, 7.71, 22.386], [0.549, 8.453, 17.46], [1.564, 5.958, 22.806], [5.814, 2.43, 18.951], [1.564, 2.465, 22.799], [7.751, 2.835, 15.207], [3.269, 2.478, 19.114], [7.266, 2.566, 17.426], [3.0, 5.962, 21.274], [8.249, 9.463, 21.284], [4.367, 2.463, 22.744], [9.927, 4.261, 18.693], [6.808, 2.462, 22.804], [3.309, 4.26, 17.137], [4.808, 9.428, 15.11], [8.252, 2.462, 21.282], [9.615, 7.643, 18.65], [2.998, 2.464, 21.27], [3.41, 0.748, 17.127], [8.468, 2.432, 19.142], [9.662, 7.71, 20.802], [8.612, 7.42, 16.861], [2.012, 5.863, 17.42], [8.859, 1.108, 14.804], [4.409, 7.711, 20.792], [4.838, 3.094, 12.715], [9.201, 2.028, 13.013], [6.717, 9.315, 16.283], [0.586, 4.494, 15.234], [3.415, 6.286, 12.527], [10.44, 8.094, 15.152], [7.902, 0.384, 11.488], [5.997, 4.118, 17.118], [3.192, 7.604, 17.279], [6.603, 2.029, 10.432], [6.073, 0.961, 16.861], [8.455, 5.99, 19.123], [5.377, 1.445, 15.009], [3.704, 3.822, 15.212], [1.101, 6.275, 15.662]]}, "structure_after_r2SCAN": {"cell_angstrom": [10.5, 10.5, 28.0], "elements": "O O O O Si Si O Si Si Si Si O O Si O O O O Si O O O Si O O O Si Si O Si Si Si Si O O O O Si O O O Si O Si O O O O Si O O O O O O Si Si O Si O O O O O Si O O O O Si O O Hf O O O O O O O O O O O O O O Hf O Hf O Hf O O Hf O O O O O Hf Hf O Hf O O O O O Hf O Hf Hf Hf O Hf O Hf O Hf O O O O O O Hf Hf Hf O Hf O O O Hf Hf Hf O O O O Hf Hf O Li O Th Li Li Th O O O Li O O Li Li O", "tags": "111001101011111101001001001001000101011101111011100000110100111010100101112111121122211222112212121121212222222112221212121211122212112121121112111111111111111", "positions_angstrom": [[1.708, 3.668, 10.802], [2.376, 9.07, 15.287], [0.832, 4.78, 13.049], [1.158, 9.436, 7.27], [10.282, 9.322, 8.076], [7.738, 4.822, 11.513], [7.152, 0.507, 14.04], [3.871, 9.848, 6.584], [1.965, 1.55, 14.307], [7.702, 5.45, 6.535], [3.582, 0.287, 9.449], [4.64, 7.27, 11.068], [0.991, 6.155, 10.822], [3.63, 9.548, 14.377], [6.125, 9.32, 12.222], [3.26, 0.585, 13.997], [6.388, 6.367, 6.336], [1.811, 2.326, 12.899], [8.786, 3.986, 8.928], [4.925, 8.612, 6.414], [10.258, 4.513, 9.185], [4.45, 1.598, 8.905], [5.206, 7.167, 7.097], [10.081, 1.567, 10.288], [5.641, 7.363, 8.662], [8.546, 9.056, 5.496], [4.694, 8.812, 11.699], [4.771, 2.083, 7.392], [7.656, 3.997, 5.801], [1.177, 4.845, 9.861], [1.164, 9.407, 5.658], [3.706, 4.853, 7.992], [9.131, 0.048, 5.899], [4.743, 5.041, 9.277], [3.899, 6.18, 7.056], [7.969, 3.649, 10.316], [9.299, 10.493, 7.528], [9.46, 1.126, 11.768], [5.688, 1.507, 11.981], [7.129, 4.135, 12.812], [9.624, 7.906, 7.615], [0.646, 0.305, 10.414], [10.573, 7.327, 13.096], [6.946, 3.984, 14.505], [4.216, 9.877, 10.597], [0.422, 7.996, 5.25], [2.123, 0.739, 9.964], [6.733, 5.874, 10.783], [5.46, 6.366, 9.938], [3.931, 3.467, 7.16], [6.352, 2.299, 7.26], [4.395, 0.877, 6.349], [0.125, 0.099, 5.192], [2.744, 9.601, 5.399], [2.339, 2.66, 15.423], [2.036, 3.828, 12.394], [9.46, 7.758, 5.98], [0.193, 10.497, 11.954], [7.792, 2.586, 6.606], [8.871, 6.288, 5.76], [9.127, 5.552, 11.765], [8.982, 9.608, 15.099], [6.146, 7.441, 16.889], [8.246, 1.367, 5.617], [6.674, 0.371, 12.5], [8.867, 2.793, 7.818], [3.457, 4.475, 12.705], [2.251, 5.004, 8.691], [7.91, 5.144, 8.141], [0.112, 6.017, 12.221], [3.472, 9.816, 8.172], [0.136, 9.487, 9.612], [2.218, 2.444, 17.564], [1.187, 0.559, 17.625], [1.856, 9.497, 22.825], [6.09, 5.949, 18.874], [9.01, 1.16, 16.913], [7.303, 5.43, 15.13], [8.818, 4.264, 17.265], [7.098, 5.998, 22.828], [3.487, 9.528, 19.158], [1.053, 4.147, 17.185], [2.17, 7.746, 21.009], [9.913, 9.501, 22.776], [9.91, 6.006, 22.783], [0.599, 0.816, 14.743], [9.087, 9.537, 19.082], [5.95, 0.749, 22.397], [4.7, 4.256, 20.815], [8.542, 6.002, 21.306], [5.978, 9.46, 18.505], [4.957, 7.633, 18.658], [4.7, 0.749, 20.81], [7.426, 4.251, 21.012], [7.431, 5.85, 17.19], [7.425, 0.75, 21.012], [3.553, 5.941, 19.189], [4.656, 6.009, 22.774], [0.755, 6.095, 18.787], [0.747, 2.538, 19.014], [5.954, 4.25, 22.4], [5.004, 0.771, 18.649], [7.424, 7.75, 21.015], [4.927, 4.242, 18.711], [2.173, 0.749, 21.008], [9.952, 0.75, 20.822], [9.912, 2.5, 22.777], [7.099, 9.5, 22.828], [2.171, 4.252, 21.003], [3.288, 9.498, 21.292], [4.657, 9.501, 22.765], [10.017, 0.878, 18.689], [2.553, 9.541, 17.369], [0.708, 0.748, 22.403], [9.952, 4.252, 20.823], [5.95, 7.75, 22.401], [3.682, 8.629, 12.975], [0.708, 4.249, 22.404], [5.48, 3.319, 14.562], [0.706, 7.747, 22.407], [0.824, 8.462, 17.498], [1.854, 5.995, 22.826], [6.082, 2.47, 18.98], [1.855, 2.502, 22.82], [7.936, 2.851, 15.214], [3.534, 2.508, 19.132], [7.509, 2.603, 17.448], [3.291, 6.0, 21.295], [8.54, 9.5, 21.304], [4.658, 2.501, 22.764], [10.173, 4.295, 18.705], [7.099, 2.5, 22.824], [3.555, 4.302, 17.175], [5.029, 9.502, 15.129], [8.542, 2.5, 21.303], [9.875, 7.667, 18.676], [3.289, 2.502, 21.29], [3.645, 0.798, 17.136], [8.733, 2.473, 19.154], [9.953, 7.747, 20.822], [8.904, 7.428, 16.852], [2.265, 5.912, 17.454], [9.084, 1.142, 14.812], [4.7, 7.748, 20.812], [4.942, 3.094, 12.771], [9.351, 2.085, 13.009], [6.982, 9.384, 16.324], [0.916, 4.496, 15.266], [3.649, 6.316, 12.635], [10.67, 8.094, 15.202], [7.983, 0.496, 11.46], [6.239, 4.153, 17.135], [3.458, 7.644, 17.297], [6.774, 2.007, 10.569], [6.294, 1.002, 16.886], [8.717, 6.023, 19.135], [5.538, 1.443, 15.072], [3.923, 3.837, 15.336], [1.391, 6.301, 15.665]]}, "run_times": ["melt and quench of 2 cells with the learned potential PET-MAD, 64 runs (159 atoms): 2,558 to 6,768 s each on 4 vCPUs (AMD EPYC, Intel Xeon).", "r²SCAN relaxation, 128 runs (159 atoms): 116 to 1,027 s each on 16 vCPUs (AMD EPYC, Intel Xeon).", "HSE06 single point, 4 runs (159 atoms): 545 to 753 s each on 16 vCPUs (Intel Xeon)."]}